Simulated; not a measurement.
{"formula": "Ca2Y4Sb3N2", "space_group": "I4/mmm", "property": "relaxed structure and formation energy", "method": {"name": "r²SCAN+rVV10", "program": "dft"}, "notes": ["A learned potential took the relaxation's first steps, and DFT finished it. No distortion of lower symmetry was looked for, except any that an order of spins or orbitals brings, so the crystal may be unstable against one.", "The values with spin–orbit coupling rest on a further run, with no atom moved. All the others leave it out.", "The hull is built from a list of measured and predicted phases of these elements, in the same method. Most of those were relaxed by a learned potential and then loosely by DFT, which in a few left the potential's cell as it was.", "In our tests the cohesive energies of 22 transition metals missed by 0.4 eV per atom on average, and a compound carries its elements' errors in proportion.", "The states at the Fermi level are averaged over about 0.1 eV.", "A label such as Sb1 counts that element's sites, in the structure's order.", "Our list of phases has no other structure of this formula, so none was compared."], "values": {"formation_energy_eV_per_atom": -1.451, "energy_above_hull_meV_per_atom": 104, "cohesive_energy_eV_per_atom": 5.07, "band_gap_eV": 0.0, "states_at_fermi_level_per_eV_per_atom": 0.25, "unenhanced_sommerfeld_coefficient_mJ_per_K2_per_mol_of_atoms": 0.58, "density_g_per_cm3": 5.05, "volume_Å3_per_atom": 24.77, "magnetic_order": "none", "formation_energy_with_spin_orbit_eV_per_atom": -1.451, "band_gap_with_spin_orbit_eV": 0.0, "states_at_fermi_level_with_spin_orbit_per_eV_per_atom": 0.25, "dimensions_of_bonding": 3, "is_polar": false, "nearest_neighbours_Å": {"Y–N": 2.36, "Ca–N": 2.41, "Y–Sb": 3.16, "Ca–Sb": 3.22}, "neighbours": {"Ca": "1 N at 2.41 Å, 5 Sb (1 at 3.22 and 4 at 3.34 Å) and 4 Y at 3.57 Å", "Y": "2 N at 2.36 Å (166° apart), 4 Sb (2 at 3.16 and 2 at 3.26 Å), 4 Y at 3.31 Å and 2 Ca at 3.57 Å", "Sb1": "8 Y at 3.16 Å [distorted cube]", "Sb2": "5 Ca (1 at 3.22 and 4 at 3.34 Å) and 4 Y at 3.26 Å", "N": "4 Y at 2.36 Å and 1 Ca at 2.41 Å [NY₄Ca square pyramid]"}, "lowest_mixture_of_other_formulas": [{"formula": "Ca3YSb3", "space_group": "R3c", "share_of_atoms": 0.424, "formation_energy_eV_per_atom": -1.3, "structure_is_from": "our own calculations"}, {"formula": "YN", "space_group": "Fm-3m", "share_of_atoms": 0.364, "formation_energy_eV_per_atom": -2.035, "structure_is_from": "the Materials Project"}, {"formula": "Y5Sb3", "space_group": "P6_3/mcm", "share_of_atoms": 0.121, "formation_energy_eV_per_atom": -1.117, "structure_is_from": "the Materials Project"}, {"formula": "YSb", "space_group": "Fm-3m", "share_of_atoms": 0.091, "formation_energy_eV_per_atom": -1.405, "structure_is_from": "the Materials Project"}], "energy_above_that_mixture_meV_per_atom": 104}, "structure": {"cell": {"a": 4.687, "c": 24.802}, "sites": [["Ca", "4e", 0, 0, 0.3063], ["Y", "8g", 0, 0.5, 0.0853], ["Sb", "2a", 0, 0, 0], ["Sb", "4e", 0, 0, 0.1766], ["N", "4e", 0, 0, 0.4035]], "relaxed_in": "r²SCAN+rVV10", "before_relaxation": {"source": "a calculated one from the Alexandria database", "space_group": "I4/mmm", "cell": {"a": 4.725, "c": 24.991}, "sites": [["Ca", "4e", 0, 0, 0.3067], ["Y", "8g", 0, 0.5, 0.0852], ["Sb", "2a", 0, 0, 0], ["Sb", "4e", 0, 0, 0.1765], ["N", "4e", 0, 0, 0.4036]]}}, "notes_on_the_results": {"notes": ["The formation energy is relative to fcc Ca, hcp Y (ferromagnetic in r²SCAN+rVV10, unlike the real metal; the moments lower that metal by about 40 meV per Y atom), rhombohedral Sb and N₂ molecules.", "No lower state came from starting with parallel spins."], "on_the_method": {"known_error": "On compounds with a large volume per atom in our tests, it missed measured formation enthalpies by 0.06 eV per atom and volumes by 1.7% on average. Its competing phases and elements may have used any of our builds. Put on one zero, their energies agreed within 0.13 meV per atom in nine of ten, but about one magnetic run in fifty ended in another state."}}, "run_times": {"relaxation_and_ground_state": ["The learned potential PET-MAD, first guess at the structure, which DFT may not use (11 atoms): 12 s on 4 vCPUs (AMD EPYC).", "r²SCAN+rVV10 single point, 5 runs (11 atoms): from 15 s (128 k-points, light settings) to 41 s (128 k-points, spin-polarised, light settings) on 4 vCPUs (Intel Xeon), summing to 2.6 min.", "r²SCAN+rVV10 relaxation (11 atoms, 128 k-points, 6 steps): 7 s on 16 vCPUs (AMD EPYC).", "r²SCAN+rVV10 single point with band energies (11 atoms, 243 k-points, bands at 87 k-points): 7 s on 16 vCPUs (AMD EPYC).", "r²SCAN+rVV10 single point with density of states (11 atoms, 72 k-points, 576-point k-mesh for the density of states): 13 s on 16 vCPUs (Intel Xeon).", "r²SCAN+rVV10+SOC single point with density of states (11 atoms, 72 k-points, 576-point k-mesh for the density of states): 21 s on 16 vCPUs (AMD EPYC).", "Together these used 24 vCPU-minutes."]}}